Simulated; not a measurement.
{"formula": "GaN", "space_group": "F-43m", "property": "the electronic and static permittivities, Born charges and optical vibrations at Γ", "method": {"name": "the dielectric response, starting from the crystal as relaxed in PBE+D3", "program": "our DFT code", "run_in": "PBE+D3", "as_run": ["Our DFT code calculated the response to a field and the vibrations at Γ by perturbation theory in PBE+D3, for the relaxed crystal. The k-mesh may be coarse for the vibrations. It wasn't refined further, since a small error in their forces would change the static permittivity by under 4%."], "by_quantity": ["birefringence: PBE+D3, of the electrons alone, at long wavelengths; in size", "refractive index: PBE+D3, of the electrons alone, at long wavelengths"], "in_general": "Perturbation theory gives the electronic permittivity and, except in most magnets, the Born charges. Where it can't take the ground state's functional, another stands in. Harmonic vibrations give the ions' part. Against measurements, r²SCAN's electronic permittivity was typically 5% off (HSE06's 2%), at worst 31% high or 66% low, and the top frequency 3%. Across 120 crystals, r²SCAN's static permittivity was typically 4% off below 20, and 21% above. Our DFT code gives the electrons' response and force constants. A repeat uses VASP. Our own scripts take slopes where runs give only forces or Berry phases, impose symmetry and sum rules, find the modes, and apply Gonze and Lee's formulas."}, "caution": "Some of these results are doubtful; see the notes after them.", "values": {"electronic_permittivity": 6.01, "static_permittivity": 10.6, "refractive_index": 2.451, "birefringence": 0, "lowest_optical_vibration_at_Γ_in_cm⁻¹": 533, "highest_vibration_at_Γ_without_the_longitudinal_shift_in_cm⁻¹": 533, "highest_vibration_at_Γ_with_the_longitudinal_shift_in_cm⁻¹": 709}, "structure": {"cell": {"a": 4.517}, "sites": [["Ga", "4a", 0, 0, 0], ["N", "4c", 0.25, 0.25, 0.25]], "relaxed_in": "PBE+D3", "starting_structure": "a calculated one from the Open Quantum Materials Database"}, "notes_on_the_results": {"notes": ["Our DFT code calculated the response to a field and the vibrations at Γ by perturbation theory in PBE+D3, for the relaxed crystal. The k-mesh may be coarse for the vibrations. It wasn't refined further, since a small error in their forces would change the static permittivity by under 4%.", "Electronic permittivity ε∞, with the ions held: 6.01. Well below the gap and above the vibrations, the mean gives a refractive index of 2.451.", "Born charges in e, as means over directions: Ga +2.68, N −2.68.", "Static permittivity, with the ions free and the cell held: 10.6. The ions' part comes from the vibration at 533 cm⁻¹, whose kinetic energy is 83% N and 17% Ga.", "Optical vibrations at Γ, without the longitudinal shift, in cm⁻¹: 533* (×3). Those marked * are infrared-active. With the field that a long polar wave brings, the highest frequency in any direction is 709 cm⁻¹."]}, "run_times": {"this_calculation": ["Our DFT code, PBE+D3 DFPT Γ-point phonons, permittivity and Born charges with their ground state (2 atoms, 9×9×9 k-mesh, 10×10×10 k-mesh for the field's response in a reduced basis): 22 s on 4 vCPUs (Intel Xeon)."]}}